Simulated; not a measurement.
{"formula": "NaMnF3", "space_group": "Pnma", "property": "formation and cohesive energy", "units": {"formation energy": "eV per atom", "cohesive energy": "eV per atom"}, "notes": ["The measured volume is a single paper's, mostly at room temperature, and other papers' can differ from it by 1 or 2%.", "These energies are for 0 K, without zero-point motion, and without spin–orbit coupling unless their method names it.", "The starting structure is a measured one from the Crystallography Open Database, with 20 atoms in the primitive cell.", "The ground states with a U are in r²SCAN+U (U = 1.7 eV on Mn) and PBE+U (U = 3.9 eV on Mn).", "Each ground state has the lowest of a few collinear magnetic orders, which needn't be the real crystal's.", "A method without structure_from relaxed the crystal itself. Its time sums all of its runs on this crystal, with any search of magnetic orders. A method with structure_from starts from that ground state, whose runs its time leaves out, and so does one with relaxed_again_from, which then relaxes the crystal by its own method. Runs on elements and free atoms, which many crystals share, are mostly left out too. Machines differ, so like runs' times can differ severalfold. K-points are counted before symmetry."], "calculated": {"the local density approximation": [{"method": "LDA", "program": "our DFT code", "notes": ["Its PAW files were made for PBE, and in tests two programs' LDA formation energies typically differed by 0.01 eV per atom, and by 0.02 in oxides."], "values": {"formation energy": -2.53}, "volume_above_measured_percent": -8.1, "magnetic_order": "antiferromagnetic", "vCPU_hours": 1.0, "longest_run": "Our DFT code, LDA single point (40 atoms, 36 k-points, spin-polarised, light settings): 57 s on 4 vCPUs (Intel Xeon)"}], "GGAs": [{"method": "BLYP", "program": "our DFT code", "values": {"formation energy": -2.66}, "volume_above_measured_percent": 5.2, "magnetic_order": "antiferromagnetic", "vCPU_hours": 0.75, "longest_run": "Our DFT code, BLYP single point (20 atoms, 150 k-points, spin-polarised): 38 s on 4 vCPUs (Intel Xeon)"}, {"method": "PBE", "program": "our DFT code", "values": {"formation energy": -2.505}, "volume_above_measured_percent": 3.2, "magnetic_order": "antiferromagnetic", "vCPU_hours": 0.57, "longest_run": "Our DFT code, PBE single point (40 atoms, 12 k-points, spin-polarised, light settings): 24 s on 4 vCPUs (Intel Xeon)"}, {"method": "PBEsol", "program": "our DFT code", "values": {"formation energy": -2.438}, "volume_above_measured_percent": -1.7, "magnetic_order": "antiferromagnetic", "vCPU_hours": 0.65, "longest_run": "Our DFT code, PBEsol single point (40 atoms, 12 k-points, spin-polarised, light settings): 38 s on 4 vCPUs (Intel Xeon)"}, {"method": "revPBE", "program": "our DFT code", "values": {"formation energy": -2.461}, "volume_above_measured_percent": 8.9, "magnetic_order": "antiferromagnetic", "vCPU_hours": 0.75, "longest_run": "Our DFT code, revPBE single point with band energies (20 atoms, 150 k-points, bands at 98 k-points, spin-polarised): 37 s on 16 vCPUs (Intel Xeon)"}, {"method": "RPBE", "program": "our DFT code", "values": {"formation energy": -2.487}, "volume_above_measured_percent": 10.0, "magnetic_order": "antiferromagnetic", "vCPU_hours": 0.86, "longest_run": "Our DFT code, RPBE single point with band energies (20 atoms, 150 k-points, bands at 10 k-points, spin-polarised): 40 s on 16 vCPUs (Intel Xeon)"}], "GGAs with dispersion forces": [{"method": "BEEF-vdW", "program": "VASP 6.6.1", "values": {"formation energy": -2.737}, "volume_above_measured_percent": 6.2, "magnetic_order": "antiferromagnetic"}, {"method": "optB86b-vdW", "program": "VASP 6.6.1", "values": {"formation energy": -2.627}, "volume_above_measured_percent": -0.4, "magnetic_order": "antiferromagnetic"}, {"method": "optB88-vdW", "program": "VASP 6.6.1", "values": {"formation energy": -2.713}, "volume_above_measured_percent": -0.4, "magnetic_order": "antiferromagnetic"}, {"method": "PBE+D3", "program": "our DFT code", "values": {"formation energy": -2.527}, "volume_above_measured_percent": 0.7, "magnetic_order": "antiferromagnetic", "vCPU_hours": 0.75, "longest_run": "Our DFT code, PBE+D3 single point (40 atoms, 16 k-points, spin-polarised, light settings): 36 s on 4 vCPUs (Intel Xeon)"}, {"method": "rev-vdW-DF2", "program": "VASP 6.6.1", "values": {"formation energy": -2.606}, "volume_above_measured_percent": 0.0, "magnetic_order": "antiferromagnetic"}, {"method": "revPBE+D3", "program": "our DFT code", "values": {"formation energy": -2.489}, "volume_above_measured_percent": 3.4, "magnetic_order": "antiferromagnetic", "vCPU_hours": 0.75, "longest_run": "Our DFT code, revPBE+D3 single point (40 atoms, 16 k-points, spin-polarised, light settings): 41 s on 4 vCPUs (Intel Xeon)"}, {"method": "rVV10", "program": "VASP 6.6.1", "values": {"formation energy": -2.632}, "volume_above_measured_percent": 0.3, "magnetic_order": "antiferromagnetic"}, {"method": "vdW-DF-cx", "program": "VASP 6.6.1", "values": {"formation energy": -2.552}, "volume_above_measured_percent": 0.6, "magnetic_order": "antiferromagnetic", "notes_on_the_results": {"notes": ["Its formation energy is from bcc Na (space group Im-3m), antiferromagnetic fcc Mn (space group Fm-3m, not its usual form) and F₂ molecules."]}}, {"method": "vdW-DF2", "program": "VASP 6.6.1", "values": {"formation energy": -2.841}, "volume_above_measured_percent": 4.1, "magnetic_order": "antiferromagnetic"}, {"method": "vdW-DF3-opt2", "program": "VASP 6.6.1", "values": {"formation energy": -2.621}, "volume_above_measured_percent": -1.1, "magnetic_order": "antiferromagnetic", "notes_on_the_results": {"notes": ["Its formation energy is from bcc Na (space group Im-3m), antiferromagnetic fcc Mn (space group Fm-3m, not its usual form) and F₂ molecules."]}}], "meta-GGAs": [{"method": "LAK", "program": "VASP 6.6.1", "values": {"formation energy": -3.107}, "volume_above_measured_percent": -2.1, "magnetic_order": "antiferromagnetic"}, {"method": "MS2", "program": "VASP 6.6.1", "values": {"formation energy": -2.569}, "volume_above_measured_percent": -1.2, "magnetic_order": "antiferromagnetic", "notes_on_the_results": {"notes": ["Its formation energy is from bcc Na (space group Im-3m), antiferromagnetic distorted δ-Mn (space group I4/mmm, not its usual form) and F₂ molecules."]}}, {"method": "OFR2", "program": "VASP 6.6.1", "notes": ["In our tests this functional took one or more elements, which it isn't run on, to energies that seem too low by over 0.1 eV per atom. A compound could do the same."], "values": {"formation energy": -2.522}, "volume_above_measured_percent": -3.3, "magnetic_order": "antiferromagnetic"}, {"method": "revTPSS", "program": "VASP 6.6.1", "notes": ["In our tests this functional took one or more elements, which it isn't run on, to energies that seem too low by over 0.1 eV per atom. A compound could do the same."], "values": {"formation energy": -2.476}, "volume_above_measured_percent": 1.0, "magnetic_order": "antiferromagnetic"}, {"method": "r²SCAN", "program": "our DFT code", "values": {"formation energy": -2.935, "cohesive energy": 4.32}, "volume_above_measured_percent": -1.6, "magnetic_order": "antiferromagnetic", "vCPU_hours": 0.69, "longest_run": "Our DFT code, r²SCAN single point (40 atoms, 12 k-points, spin-polarised, light settings): 36 s on 4 vCPUs (Intel Xeon)", "notes_on_the_results": {"notes": ["Its formation energy is from bcc Na (space group Im-3m), antiferromagnetic δ-Mn (space group Im-3m, lower in r²SCAN than its usual form) and F₂ molecules."]}}, {"method": "r²SCAN", "program": "VASP 6.6.1", "values": {"formation energy": -2.954, "cohesive energy": 4.32}, "volume_above_measured_percent": -2.0, "magnetic_order": "antiferromagnetic", "notes_on_the_results": {"notes": ["Its formation energy is from bcc Na (space group Im-3m), antiferromagnetic δ-Mn (space group Im-3m, lower in r²SCAN than its usual form) and F₂ molecules."]}}, {"method": "r²SCAN+D3", "program": "our DFT code", "values": {"formation energy": -2.953}, "volume_above_measured_percent": -2.7, "magnetic_order": "antiferromagnetic", "vCPU_hours": 0.71, "longest_run": "Our DFT code, r²SCAN+D3 single point (20 atoms, 36 k-points, spin-polarised): 37 s on 4 vCPUs (Intel Xeon)"}, {"method": "r²SCAN+D4", "program": "our DFT code", "values": {"formation energy": -2.951}, "volume_above_measured_percent": -2.2, "magnetic_order": "antiferromagnetic", "vCPU_hours": 0.74, "longest_run": "Our DFT code, r²SCAN+D4 single point (40 atoms, 12 k-points, spin-polarised, light settings): 39 s on 4 vCPUs (Intel Xeon)"}, {"method": "r²SCAN+rVV10", "program": "our DFT code", "values": {"formation energy": -2.957, "cohesive energy": 4.41}, "volume_above_measured_percent": -3.1, "magnetic_order": "antiferromagnetic", "vCPU_hours": 0.9, "longest_run": "Our DFT code, r²SCAN+rVV10 single point (20 atoms, 150 k-points, spin-polarised): 22 s on 16 vCPUs (AMD EPYC)", "notes_on_the_results": {"notes": ["Its formation energy is from bcc Na (space group Im-3m), antiferromagnetic δ-Mn (space group Im-3m, lower in r²SCAN+rVV10 than its usual form) and F₂ molecules."]}}, {"method": "SCAN", "program": "VASP 6.6.1", "values": {"formation energy": -2.921}, "volume_above_measured_percent": -3.2, "magnetic_order": "antiferromagnetic"}], "functionals with a Hubbard U": [{"method": "PBE+U", "program": "our DFT code", "is_fitted_to_such_measurements": true, "notes": ["The reference energies of O₂, F₂, Cl₂ and each metal with a U, and most values of U, were fitted to measured formation enthalpies, which may have included this crystal's."], "values": {"formation energy": -3.005}, "volume_above_measured_percent": 5.2, "magnetic_order": "antiferromagnetic", "vCPU_hours": 0.73, "longest_run": "Our DFT code, PBE+U single point (20 atoms, 150 k-points, spin-polarised): 41 s on 4 vCPUs (Intel Xeon)"}, {"method": "r²SCAN+U", "program": "our DFT code", "is_fitted_to_such_measurements": true, "notes": ["The reference energies of O₂, F₂, Cl₂ and each metal with a U, and most values of U, were fitted to measured formation enthalpies, which may have included this crystal's."], "values": {"formation energy": -2.974}, "volume_above_measured_percent": -1.0, "magnetic_order": "antiferromagnetic", "vCPU_hours": 0.82, "longest_run": "Our DFT code, r²SCAN+U single point (40 atoms, 12 k-points, spin-polarised, light settings): 40 s on 4 vCPUs (Intel Xeon)"}], "hybrid functionals": [{"method": "B3LYP", "program": "our DFT code", "values": {"formation energy": -3.03}, "volume_above_measured_percent": 1.9, "magnetic_order": "antiferromagnetic", "vCPU_hours": 2.6, "longest_run": "Our DFT code, B3LYP relaxation (20 atoms, 18 k-points, spin-polarised, 5 steps): 72 s on 16 vCPUs (Intel Xeon)"}, {"method": "HSE06", "program": "our DFT code", "values": {"formation energy": -2.895}, "volume_above_measured_percent": 0.6, "magnetic_order": "antiferromagnetic", "vCPU_hours": 3.3, "longest_run": "Our DFT code, HSE06 single point (20 atoms, 18 k-points, spin-polarised): 3.3 min on 16 vCPUs (Intel Xeon)"}, {"method": "HSEsol", "program": "our DFT code", "values": {"formation energy": -2.902}, "volume_above_measured_percent": -3.2, "magnetic_order": "antiferromagnetic", "vCPU_hours": 5.1, "longest_run": "Our DFT code, HSEsol relaxation (20 atoms, 18 k-points, spin-polarised, 4 steps): 4.1 min on 16 vCPUs (AMD EPYC)"}, {"method": "PBE0", "program": "our DFT code", "values": {"formation energy": -2.907}, "volume_above_measured_percent": 0.4, "magnetic_order": "antiferromagnetic", "vCPU_hours": 2.7, "longest_run": "Our DFT code, PBE0 single point (20 atoms, 18 k-points, spin-polarised): 1.9 min on 16 vCPUs (Intel Xeon)"}, {"method": "r²SCAN0", "program": "our DFT code", "values": {"formation energy": -3.128}, "volume_above_measured_percent": -3.1, "magnetic_order": "antiferromagnetic", "vCPU_hours": 2.7, "longest_run": "Our DFT code, r²SCAN0 single point (20 atoms, 18 k-points, spin-polarised): 85 s on 16 vCPUs (Intel Xeon)"}, {"method": "r²SCANh", "program": "our DFT code", "values": {"formation energy": -3.027}, "volume_above_measured_percent": -2.4, "magnetic_order": "antiferromagnetic", "vCPU_hours": 2.1, "longest_run": "Our DFT code, r²SCANh single point (20 atoms, 18 k-points, spin-polarised): 63 s on 16 vCPUs (AMD EPYC)"}]}, "without_a_value": [{"methods": ["AM05 in VASP"], "why": "It ran, and gave no value of this that we count. Its report says: Elemental F couldn't be calculated in AM05, so there is no formation energy."}], "notes_on_the_results": {"notes_on_several_methods": [{"methods": ["BLYP", "PBE", "PBEsol", "revPBE", "RPBE", "BEEF-vdW"], "note": "Its formation energy is from bcc Na (space group Im-3m), α-Mn (space group I-43m, taken as ferrimagnetic, unlike the real metal) and F₂ molecules."}, {"methods": ["optB86b-vdW", "optB88-vdW", "PBE+D3", "rev-vdW-DF2", "revPBE+D3", "rVV10", "vdW-DF2", "OFR2", "revTPSS"], "note": "Its formation energy is from bcc Na (space group Im-3m), antiferromagnetic γ-Mn (space group I4/mmm, not its usual form) and F₂ molecules."}, {"methods": ["LAK", "r²SCAN+D3", "r²SCAN+D4", "SCAN", "B3LYP", "HSE06", "HSEsol", "PBE0", "r²SCAN0", "r²SCANh"], "note": "Its formation energy is from bcc Na (space group Im-3m), antiferromagnetic δ-Mn (space group Im-3m, not its usual form) and F₂ molecules."}]}}